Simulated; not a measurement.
{"material": "amorphous Lu₀.₅Zr₀.₅O₁.₅N₀.₁₇ on Ge", "family": "amorphous insulators on silicon, germanium and other cubic channels", "design": {"channel": "Ge", "host": "Zr", "guest": "Lu", "share": 0.5, "nitrogen": 0.1}, "what": "one periodic stack of amorphous Lu₀.₅Zr₀.₅O₁.₅N₀.₁₇ and Ge(001), with two interfaces", "formula": "Lu23Zr23Ge88N9O83", "method": "A stack is periodic, with two abrupt interfaces on Ge(001), and has no native oxide, interlayer, hydrogen or fixed charge. The insulator has just enough extra anions to take the electrons of the faces' cut bonds. The insulator was melted and quenched between the faces by the learned potential PET-MAD, with every mass set to 25 u, under restraints that keep the channel whole, its back bonds free of anions, the anions apart and the film unpolarised. Then r²SCAN relaxed it for up to about eight steps at one k-point, with the channel's inner planes held, and lined up the two sides by the potentials at their atoms. The insulator's edges are medians over 6 cells of the glass alone, which PET-MAD quenched and r²SCAN relaxed. They are from PBE0 with 1/ε∞ of exact exchange, in one snapshot of PET-MAD's zero-point and 300 K vibrations. The channel's edges are HSE06's at r²SCAN's lattice, with the valence edge raised as spin–orbit coupling raises r²SCAN's. The code is our DFT code, but for the channel's lattice and spin–orbit shift and the glass's ε∞, which are VASP's.", "check_against_measurements": {"summary": "This method failed its check, against internal photoemission from one group on 12 channels and photoemission from seven groups on silicon. Between channels, a change in the insulator's conduction edge over the channel's valence edge was 0.68 eV off (root mean square), where 0.5 was allowed and predicting no change gives 0.70. A change of insulator was 0.69 eV off for electrons, against 0.64, and 0.87 for holes, against 0.92. Without silica, both were about twice as far off as predicting no change. Against internal photoemission, the conduction edges of insulators other than silica lay 0.5 eV too low on silicon, on average, and 0.5 eV too high on germanium. Barriers for holes were 0.7 eV too high on average, and Al₂O₃'s and HfO₂'s on silicon 0.9 to 2.3 eV too high. Nine of the alloy channels weren't compared, SiGe among them. The channel's gap, which the barrier for electrons subtracts, is unchecked, as are the density, the permittivity and the bonds.", "properties": {}}, "caveats": ["The potential feels no long-range field, and it sets where the ions near the interface end up, and so the interface's dipole. Melting eight pairs again in r²SCAN moved their mean barriers by up to 0.7 eV, and the standard errors leave that out.", "A stack has a gap if r²SCAN gives it over 0.3 eV at its one k-point. The others are averaged in, and the mean is unsound if they are the majority.", "By our own rule, a cell is partly crystallised if its cations' strongest Bragg peak is over half a perfect crystal's. Glassy ones have 0.15 to 0.4 of it, and some lie between.", "The hybrid's gaps of these glasses can miss those of real films by about 2 eV either way. Silica's is 9.9 eV against a measured 8.9 (Afanas'ev and Stesmans, 2000)."], "this_stack": {"electron_barrier_ev": 2.227, "hole_barrier_ev": 1.978, "r2scan_gap_at_one_k_point_ev": 0.647}, "mean_of_all_stacks": {"electron_barrier_ev": 2.178, "hole_barrier_ev": 2.026, "percent_with_a_gap": 70.0}, "partly_crystallised": false, "strongest_bragg_peak_of_the_cations": 0.286, "mean_atom_of_the_channel_faces": {"bonds_to_insulator_anions": 1.938, "bonds_to_insulator_cations": 0.0, "bonds_along_the_face": 0.0, "share_with_under_four_bonds": 0.062}, "largest_force_left_ev_angstrom": 0.215, "quench_ps": 13.8, "structure_from_learned_potential": {"lattice_angstrom": [[11.361, 0.0, 0.0], [0.0, 11.361, 0.0], [0.0, 0.0, 30.984]], "sites_fractional": [["Ge", 0.0029, 0.9753, 0.4616], ["Ge", 0.284, 0.2933, 0.4526], ["Ge", 0.0158, 0.5293, 0.4562], ["Ge", 0.2264, 0.7268, 0.4642], ["Ge", 0.5067, 0.0089, 0.4754], ["Ge", 0.7281, 0.2081, 0.4556], ["Ge", 0.5195, 0.4627, 0.4625], ["Ge", 0.7721, 0.7895, 0.4632], ["Ge", 0.1312, 0.3909, 0.4093], ["Ge", 0.3857, 0.1224, 0.4176], ["Ge", 0.131, 0.8662, 0.4117], ["Ge", 0.3923, 0.6233, 0.4215], ["Ge", 0.6357, 0.3609, 0.4089], ["Ge", 0.8873, 0.1145, 0.4141], ["Ge", 0.6197, 0.8918, 0.4179], ["Ge", 0.8707, 0.6406, 0.414], ["Ge", 0.0031, 0.2529, 0.3686], ["Ge", 0.2549, 0.003, 0.3694], ["Ge", 0.9998, 0.7516, 0.3659], ["Ge", 0.2619, 0.5136, 0.3673], ["Ge", 0.4972, 0.2459, 0.3662], ["Ge", 0.7521, 0.9997, 0.3679], ["Ge", 0.5045, 0.7545, 0.3712], ["Ge", 0.7555, 0.5029, 0.3681], ["Ge", 0.125, 0.125, 0.3208], ["Ge", 0.375, 0.375, 0.3208], ["Ge", 0.125, 0.625, 0.3208], ["Ge", 0.375, 0.875, 0.3208], ["Ge", 0.625, 0.125, 0.3208], ["Ge", 0.875, 0.375, 0.3208], ["Ge", 0.625, 0.625, 0.3208], ["Ge", 0.875, 0.875, 0.3208], ["Ge", 0.0, 0.0, 0.275], ["Ge", 0.25, 0.25, 0.275], ["Ge", 0.0, 0.5, 0.275], ["Ge", 0.25, 0.75, 0.275], ["Ge", 0.5, 0.0, 0.275], ["Ge", 0.75, 0.25, 0.275], ["Ge", 0.5, 0.5, 0.275], ["Ge", 0.75, 0.75, 0.275], ["Ge", 0.125, 0.375, 0.2292], ["Ge", 0.375, 0.125, 0.2292], ["Ge", 0.125, 0.875, 0.2292], ["Ge", 0.375, 0.625, 0.2292], ["Ge", 0.625, 0.375, 0.2292], ["Ge", 0.875, 0.125, 0.2292], ["Ge", 0.625, 0.875, 0.2292], ["Ge", 0.875, 0.625, 0.2292], ["Ge", 0.0, 0.25, 0.1833], ["Ge", 0.25, 0.0, 0.1833], ["Ge", 0.0, 0.75, 0.1833], ["Ge", 0.25, 0.5, 0.1833], ["Ge", 0.5, 0.25, 0.1833], ["Ge", 0.75, 0.0, 0.1833], ["Ge", 0.5, 0.75, 0.1833], ["Ge", 0.75, 0.5, 0.1833], ["Ge", 0.125, 0.125, 0.1375], ["Ge", 0.375, 0.375, 0.1375], ["Ge", 0.125, 0.625, 0.1375], ["Ge", 0.375, 0.875, 0.1375], ["Ge", 0.625, 0.125, 0.1375], ["Ge", 0.875, 0.375, 0.1375], ["Ge", 0.625, 0.625, 0.1375], ["Ge", 0.875, 0.875, 0.1375], ["Ge", 0.9976, 0.0041, 0.0895], ["Ge", 0.2502, 0.2477, 0.0895], ["Ge", 0.001, 0.5014, 0.0921], ["Ge", 0.2542, 0.7497, 0.0911], ["Ge", 0.5018, 0.0027, 0.0887], ["Ge", 0.7488, 0.2476, 0.0902], ["Ge", 0.5034, 0.4999, 0.0901], ["Ge", 0.7494, 0.7504, 0.0886], ["Ge", 0.1176, 0.3732, 0.0458], ["Ge", 0.3812, 0.1308, 0.0409], ["Ge", 0.1309, 0.8783, 0.047], ["Ge", 0.3871, 0.6346, 0.0441], ["Ge", 0.6267, 0.3717, 0.0441], ["Ge", 0.8738, 0.1316, 0.0411], ["Ge", 0.6326, 0.8853, 0.0401], ["Ge", 0.8816, 0.6237, 0.0447], ["Ge", 0.9839, 0.2694, 0.9943], ["Ge", 0.2641, 0.9876, 0.9986], ["Ge", 0.9928, 0.7715, 0.0013], ["Ge", 0.2581, 0.4956, 0.0064], ["Ge", 0.4848, 0.2764, 0.9928], ["Ge", 0.7757, 0.9898, 0.9899], ["Ge", 0.4934, 0.7775, 0.9938], ["Ge", 0.7772, 0.4743, 0.0022], ["O", 0.7099, 0.1318, 0.7767], ["Lu", 0.6207, 0.6788, 0.5682], ["O", 0.0894, 0.0357, 0.5039], ["Lu", 0.9971, 0.0973, 0.6977], ["O", 0.4076, 0.3548, 0.7565], ["Lu", 0.1074, 0.6062, 0.9038], ["O", 0.1581, 0.7642, 0.7081], ["Zr", 0.1152, 0.6088, 0.6819], ["O", 0.8193, 0.7574, 0.8967], ["O", 0.4341, 0.1062, 0.7667], ["O", 0.4818, 0.272, 0.8334], ["Lu", 0.0896, 0.956, 0.8066], ["Zr", 0.7117, 0.1307, 0.5509], ["N", 0.0519, 0.8894, 0.5794], ["Lu", 0.3715, 0.6847, 0.6221], ["Zr", 0.0109, 0.2387, 0.7961], ["Lu", 0.6245, 0.8989, 0.8879], ["O", 0.7665, 0.9959, 0.9283], ["O", 0.2251, 0.0197, 0.9443], ["Zr", 0.6057, 0.6917, 0.7842], ["O", 0.7199, 0.7432, 0.5148], ["O", 0.8758, 0.9405, 0.7025], ["Zr", 0.4328, 0.477, 0.7016], ["O", 0.8289, 0.0107, 0.564], ["Zr", 0.8977, 0.8261, 0.5538], ["Zr", 0.4562, 0.1475, 0.8893], ["N", 0.9039, 0.8962, 0.9839], ["Zr", 0.3086, 0.25, 0.6217], ["Lu", 0.3029, 0.0293, 0.7132], ["O", 0.7811, 0.6308, 0.7766], ["O", 0.4043, 0.863, 0.6888], ["O", 0.6605, 0.7456, 0.8434], ["Lu", 0.4677, 0.9661, 0.6267], ["N", 0.2271, 0.3771, 0.5723], ["O", 0.3164, 0.6094, 0.6854], ["O", 0.3012, 0.878, 0.6026], ["N", 0.7025, 0.8336, 0.7483], ["O", 0.9383, 0.8313, 0.7815], ["O", 0.2562, 0.5008, 0.8674], ["O", 0.1423, 0.1344, 0.8238], ["Lu", 0.3003, 0.2423, 0.8039], ["O", 0.2894, 0.2554, 0.8859], ["Zr", 0.8736, 0.3924, 0.8667], ["O", 0.7403, 0.6927, 0.6821], ["O", 0.2212, 0.1273, 0.5766], ["O", 0.5688, 0.0435, 0.8463], ["O", 0.7102, 0.5488, 0.9606], ["O", 0.3068, 0.3628, 0.673], ["Lu", 0.1287, 0.8489, 0.642], ["Lu", 0.1302, 0.1327, 0.8954], ["O", 0.9721, 0.7352, 0.6636], ["O", 0.7211, 0.5253, 0.5874], ["Zr", 0.4249, 0.9578, 0.8097], ["O", 0.5165, 0.6364, 0.7267], ["Lu", 0.7518, 0.134, 0.8469], ["O", 0.1792, 0.6581, 0.6186], ["O", 0.9949, 0.4604, 0.9006], ["O", 0.5058, 0.5172, 0.6455], ["Lu", 0.7749, 0.9795, 0.6344], ["O", 0.3672, 0.3899, 0.9871], ["O", 0.1675, 0.2609, 0.489], ["Zr", 0.798, 0.9748, 0.7671], ["O", 0.0123, 0.5007, 0.6392], ["O", 0.9696, 0.3557, 0.5695], ["O", 0.5037, 0.5685, 0.8135], ["O", 0.7771, 0.7953, 0.6019], ["Zr", 0.9243, 0.8839, 0.9168], ["O", 0.5392, 0.7753, 0.6237], ["O", 0.9306, 0.4188, 0.8029], ["O", 0.1264, 0.6127, 0.4866], ["N", 0.9252, 0.2192, 0.8526], ["Lu", 0.6522, 0.6257, 0.9068], ["O", 0.3263, 0.0323, 0.8596], ["N", 0.6309, 0.1123, 0.4879], ["O", 0.566, 0.3206, 0.6964], ["Lu", 0.0955, 0.5373, 0.7916], ["O", 0.8708, 0.1387, 0.6497], ["Zr", 0.5887, 0.7981, 0.6929], ["O", 0.0475, 0.2075, 0.9494], ["O", 0.6207, 0.96, 0.6726], ["O", 0.968, 0.5917, 0.732], ["Lu", 0.3251, 0.7436, 0.7384], ["O", 0.9236, 0.4784, 0.498], ["Zr", 0.5922, 0.4157, 0.8398], ["Zr", 0.1614, 0.3238, 0.7122], ["Lu", 0.3386, 0.8877, 0.9105], ["Lu", 0.409, 0.4335, 0.5506], ["O", 0.4873, 0.5107, 0.8927], ["Lu", 0.849, 0.6183, 0.6304], ["Zr", 0.8731, 0.7521, 0.721], ["O", 0.0467, 0.9562, 0.8767], ["O", 0.6064, 0.4737, 0.5118], ["Zr", 0.1192, 0.2535, 0.5483], ["O", 0.4927, 0.0024, 0.9238], ["O", 0.7939, 0.43, 0.671], ["O", 0.2469, 0.8167, 0.5093], ["O", 0.439, 0.6137, 0.5638], ["O", 0.5454, 0.7631, 0.939], ["O", 0.2629, 0.9235, 0.7763], ["O", 0.9397, 0.6488, 0.568], ["Lu", 0.8315, 0.4533, 0.7424], ["O", 0.7993, 0.9435, 0.8356], ["O", 0.9698, 0.0692, 0.769], ["Zr", 0.5551, 0.2502, 0.7546], ["O", 0.6637, 0.3832, 0.7789], ["O", 0.1423, 0.9988, 0.6803], ["O", 0.1664, 0.4941, 0.7281], ["O", 0.2271, 0.5197, 0.9509], ["O", 0.3741, 0.1105, 0.6555], ["O", 0.4805, 0.8226, 0.7725], ["Zr", 0.3557, 0.6395, 0.8485], ["Zr", 0.3503, 0.4058, 0.9161], ["N", 0.4907, 0.2712, 0.9352], ["O", 0.7929, 0.2669, 0.5044], ["Zr", 0.8492, 0.7326, 0.8287], ["O", 0.2583, 0.6502, 0.7954], ["O", 0.4456, 0.8224, 0.8566], ["O", 0.8711, 0.3688, 0.9762], ["O", 0.154, 0.3551, 0.7922], ["O", 0.2527, 0.7306, 0.8899], ["O", 0.0359, 0.7467, 0.9453], ["O", 0.744, 0.2892, 0.5859], ["O", 0.1037, 0.2506, 0.6555], ["O", 0.7013, 0.3007, 0.8709], ["O", 0.3587, 0.8605, 0.9824], ["Zr", 0.1934, 0.9466, 0.55], ["Lu", 0.9235, 0.3178, 0.6385], ["O", 0.7379, 0.5223, 0.8583], ["Zr", 0.8018, 0.4179, 0.5393], ["N", 0.9018, 0.867, 0.4848], ["Lu", 0.6306, 0.3812, 0.634], ["O", 0.0038, 0.6542, 0.8413], ["O", 0.4632, 0.3072, 0.5975], ["N", 0.3905, 0.3823, 0.4824], ["Lu", 0.0874, 0.5369, 0.5764], ["O", 0.2061, 0.1756, 0.741], ["O", 0.6091, 0.0533, 0.5931], ["O", 0.9737, 0.2957, 0.7269]]}, "structure_after_r2scan": {"lattice_angstrom": [[11.361, 0.0, 0.0], [0.0, 11.361, 0.0], [0.0, 0.0, 30.984]], "sites_fractional": [["Ge", 0.9917, 0.9762, 0.4666], ["Ge", 0.2785, 0.2855, 0.4515], ["Ge", 0.0155, 0.5214, 0.4552], ["Ge", 0.2186, 0.7312, 0.4611], ["Ge", 0.5071, 0.0059, 0.4785], ["Ge", 0.7185, 0.214, 0.4605], ["Ge", 0.4964, 0.4737, 0.4617], ["Ge", 0.769, 0.7808, 0.4644], ["Ge", 0.1284, 0.3856, 0.4076], ["Ge", 0.3874, 0.1161, 0.4166], ["Ge", 0.1214, 0.8749, 0.4126], ["Ge", 0.3816, 0.6282, 0.4188], ["Ge", 0.6273, 0.3666, 0.4123], ["Ge", 0.8798, 0.1199, 0.418], ["Ge", 0.6185, 0.8878, 0.4175], ["Ge", 0.8688, 0.6336, 0.4135], ["Ge", 0.9989, 0.2491, 0.3685], ["Ge", 0.253, 0.002, 0.3688], ["Ge", 0.9975, 0.7512, 0.367], ["Ge", 0.2586, 0.5103, 0.367], ["Ge", 0.4974, 0.246, 0.3674], ["Ge", 0.752, 0.9998, 0.3695], ["Ge", 0.5033, 0.7539, 0.3698], ["Ge", 0.7509, 0.4993, 0.3681], ["Ge", 0.125, 0.125, 0.3208], ["Ge", 0.375, 0.375, 0.3208], ["Ge", 0.125, 0.625, 0.3208], ["Ge", 0.375, 0.875, 0.3208], ["Ge", 0.625, 0.125, 0.3208], ["Ge", 0.875, 0.375, 0.3208], ["Ge", 0.625, 0.625, 0.3208], ["Ge", 0.875, 0.875, 0.3208], ["Ge", 0.0, 0.0, 0.275], ["Ge", 0.25, 0.25, 0.275], ["Ge", 0.0, 0.5, 0.275], ["Ge", 0.25, 0.75, 0.275], ["Ge", 0.5, 0.0, 0.275], ["Ge", 0.75, 0.25, 0.275], ["Ge", 0.5, 0.5, 0.275], ["Ge", 0.75, 0.75, 0.275], ["Ge", 0.125, 0.375, 0.2292], ["Ge", 0.375, 0.125, 0.2292], ["Ge", 0.125, 0.875, 0.2292], ["Ge", 0.375, 0.625, 0.2292], ["Ge", 0.625, 0.375, 0.2292], ["Ge", 0.875, 0.125, 0.2292], ["Ge", 0.625, 0.875, 0.2292], ["Ge", 0.875, 0.625, 0.2292], ["Ge", 0.0, 0.25, 0.1833], ["Ge", 0.25, 0.0, 0.1833], ["Ge", 0.0, 0.75, 0.1833], ["Ge", 0.25, 0.5, 0.1833], ["Ge", 0.5, 0.25, 0.1833], ["Ge", 0.75, 0.0, 0.1833], ["Ge", 0.5, 0.75, 0.1833], ["Ge", 0.75, 0.5, 0.1833], ["Ge", 0.125, 0.125, 0.1375], ["Ge", 0.375, 0.375, 0.1375], ["Ge", 0.125, 0.625, 0.1375], ["Ge", 0.375, 0.875, 0.1375], ["Ge", 0.625, 0.125, 0.1375], ["Ge", 0.875, 0.375, 0.1375], ["Ge", 0.625, 0.625, 0.1375], ["Ge", 0.875, 0.875, 0.1375], ["Ge", 0.9964, 0.0016, 0.09], ["Ge", 0.2505, 0.2459, 0.0904], ["Ge", 0.9999, 0.5015, 0.0931], ["Ge", 0.2533, 0.7493, 0.0915], ["Ge", 0.5015, 0.0009, 0.0893], ["Ge", 0.7482, 0.2455, 0.0912], ["Ge", 0.5018, 0.4983, 0.0906], ["Ge", 0.7479, 0.751, 0.089], ["Ge", 0.1143, 0.3689, 0.048], ["Ge", 0.3772, 0.1238, 0.0415], ["Ge", 0.1257, 0.8734, 0.0471], ["Ge", 0.3807, 0.6282, 0.0441], ["Ge", 0.6219, 0.3655, 0.0453], ["Ge", 0.8699, 0.1266, 0.0418], ["Ge", 0.6258, 0.881, 0.0395], ["Ge", 0.8775, 0.6214, 0.0457], ["Ge", 0.9811, 0.2653, 0.9974], ["Ge", 0.2598, 0.9798, 0.9992], ["Ge", 0.9844, 0.7691, 0.0024], ["Ge", 0.2546, 0.4847, 0.0083], ["Ge", 0.4797, 0.2674, 0.9939], ["Ge", 0.7712, 0.9842, 0.9897], ["Ge", 0.484, 0.7699, 0.9953], ["Ge", 0.7731, 0.4687, 0.0056], ["O", 0.707, 0.1049, 0.7825], ["Lu", 0.5993, 0.6481, 0.5638], ["O", 0.0709, 0.0339, 0.5116], ["Lu", 0.9933, 0.0728, 0.7008], ["O", 0.4026, 0.3261, 0.7601], ["Lu", 0.0946, 0.5912, 0.9078], ["O", 0.1442, 0.7398, 0.7136], ["Zr", 0.1019, 0.5835, 0.6892], ["O", 0.8083, 0.7326, 0.9008], ["O", 0.4316, 0.0779, 0.7673], ["O", 0.4764, 0.2421, 0.8352], ["Lu", 0.0857, 0.9268, 0.8085], ["Zr", 0.713, 0.1199, 0.5562], ["N", 0.0456, 0.8515, 0.5796], ["Lu", 0.3728, 0.6503, 0.6319], ["Zr", 0.0028, 0.2104, 0.7998], ["Lu", 0.6118, 0.8729, 0.8914], ["O", 0.7549, 0.9857, 0.9278], ["O", 0.2172, 0.0111, 0.9455], ["Zr", 0.6008, 0.6623, 0.7869], ["O", 0.7185, 0.7279, 0.5157], ["O", 0.866, 0.9196, 0.7057], ["Zr", 0.4279, 0.4497, 0.7081], ["O", 0.8233, 0.9912, 0.5664], ["Zr", 0.8878, 0.8013, 0.5556], ["Zr", 0.4485, 0.1251, 0.8912], ["N", 0.8973, 0.8911, 0.9824], ["Zr", 0.3027, 0.2294, 0.6247], ["Lu", 0.2968, 0.0045, 0.7134], ["O", 0.7749, 0.6051, 0.7815], ["O", 0.3928, 0.8304, 0.689], ["O", 0.6513, 0.7214, 0.8465], ["Lu", 0.4628, 0.9389, 0.6267], ["N", 0.2213, 0.3545, 0.5751], ["O", 0.3031, 0.5757, 0.6953], ["O", 0.2893, 0.8647, 0.6033], ["N", 0.6964, 0.8102, 0.7526], ["O", 0.9312, 0.8064, 0.7834], ["O", 0.2351, 0.481, 0.8669], ["O", 0.1332, 0.1037, 0.826], ["Lu", 0.2942, 0.202, 0.8068], ["O", 0.278, 0.2329, 0.8867], ["Zr", 0.8666, 0.3653, 0.8707], ["O", 0.7288, 0.6775, 0.6841], ["O", 0.2133, 0.1076, 0.5793], ["O", 0.5652, 0.016, 0.8492], ["O", 0.6995, 0.5354, 0.964], ["O", 0.2979, 0.3381, 0.6776], ["Lu", 0.1225, 0.8194, 0.644], ["Lu", 0.1116, 0.1187, 0.897], ["O", 0.9636, 0.7136, 0.6643], ["O", 0.7061, 0.5049, 0.5884], ["Zr", 0.4252, 0.9319, 0.8101], ["O", 0.5135, 0.6066, 0.7304], ["Lu", 0.7507, 0.1027, 0.8548], ["O", 0.1779, 0.6334, 0.6264], ["O", 0.9899, 0.4386, 0.902], ["O", 0.4943, 0.4944, 0.6507], ["Lu", 0.7684, 0.9551, 0.6373], ["O", 0.3624, 0.3792, 0.9896], ["O", 0.1703, 0.2434, 0.4893], ["Zr", 0.7948, 0.9507, 0.7705], ["O", 0.0071, 0.4744, 0.6443], ["O", 0.9722, 0.3339, 0.5728], ["O", 0.499, 0.5418, 0.8182], ["O", 0.7785, 0.7751, 0.6045], ["Zr", 0.911, 0.8663, 0.9153], ["O", 0.5318, 0.7519, 0.6229], ["O", 0.927, 0.3913, 0.8081], ["O", 0.1204, 0.6175, 0.4818], ["N", 0.9255, 0.1898, 0.8592], ["Lu", 0.6414, 0.6025, 0.9087], ["O", 0.3246, 0.0151, 0.8581], ["N", 0.6293, 0.109, 0.4915], ["O", 0.5625, 0.2944, 0.6998], ["Lu", 0.1101, 0.5001, 0.8065], ["O", 0.8662, 0.1125, 0.6528], ["Zr", 0.5813, 0.7789, 0.6983], ["O", 0.045, 0.2014, 0.953], ["O", 0.6113, 0.9366, 0.6745], ["O", 0.944, 0.5684, 0.7282], ["Lu", 0.3138, 0.72, 0.7426], ["O", 0.9343, 0.4552, 0.4965], ["Zr", 0.5853, 0.3867, 0.8421], ["Zr", 0.1538, 0.3004, 0.7168], ["Lu", 0.32, 0.873, 0.9103], ["Lu", 0.4003, 0.4137, 0.5514], ["O", 0.4662, 0.4921, 0.8962], ["Lu", 0.8365, 0.5938, 0.635], ["Zr", 0.8655, 0.7317, 0.7228], ["O", 0.0474, 0.9296, 0.8794], ["O", 0.5666, 0.5026, 0.512], ["Zr", 0.1169, 0.2291, 0.5478], ["O", 0.4798, 0.9808, 0.9258], ["O", 0.7855, 0.41, 0.6735], ["O", 0.2459, 0.8186, 0.5064], ["O", 0.4145, 0.5889, 0.5701], ["O", 0.5378, 0.7435, 0.942], ["O", 0.2609, 0.8985, 0.7782], ["O", 0.9227, 0.5966, 0.569], ["Lu", 0.8303, 0.426, 0.7457], ["O", 0.8046, 0.9121, 0.8418], ["O", 0.9648, 0.0425, 0.772], ["Zr", 0.5515, 0.2218, 0.7578], ["O", 0.6571, 0.3575, 0.7827], ["O", 0.1358, 0.971, 0.6823], ["O", 0.1414, 0.468, 0.7374], ["O", 0.2141, 0.4982, 0.953], ["O", 0.3685, 0.0853, 0.6562], ["O", 0.4775, 0.7971, 0.7724], ["Zr", 0.3529, 0.6177, 0.8538], ["Zr", 0.3336, 0.3833, 0.9181], ["N", 0.4754, 0.2551, 0.9364], ["O", 0.7756, 0.2742, 0.5102], ["Zr", 0.8424, 0.7099, 0.8314], ["O", 0.2576, 0.6287, 0.8004], ["O", 0.4343, 0.7992, 0.8588], ["O", 0.8682, 0.3647, 0.9797], ["O", 0.15, 0.3179, 0.7969], ["O", 0.248, 0.7052, 0.896], ["O", 0.0248, 0.733, 0.9476], ["O", 0.7532, 0.273, 0.5928], ["O", 0.0944, 0.2264, 0.6608], ["O", 0.6941, 0.27, 0.8742], ["O", 0.3482, 0.849, 0.9828], ["Zr", 0.1853, 0.9272, 0.5533], ["Lu", 0.9142, 0.2922, 0.6422], ["O", 0.7272, 0.491, 0.8634], ["Zr", 0.8272, 0.4139, 0.5464], ["N", 0.8941, 0.8612, 0.4868], ["Lu", 0.6218, 0.3606, 0.6367], ["O", 0.9993, 0.6362, 0.8454], ["O", 0.4568, 0.2884, 0.5994], ["N", 0.3792, 0.3774, 0.4809], ["Lu", 0.09, 0.5117, 0.5847], ["O", 0.1995, 0.1473, 0.7427], ["O", 0.6054, 0.0387, 0.5955], ["O", 0.9631, 0.2695, 0.7317]]}, "definitions": "The barrier for holes is the channel's valence edge less the insulator's, and that for electrons is the insulator's conduction edge less the channel's. By our own rule, the glass's valence edge passes over one filled level for every 20 anions, which in oxides usually puts it 0.2 to 0.7 eV under the highest, and with nitrogen can put it further. Its conduction edge passes over up to as many empty levels that are spread over fewer than ten atoms.", "run_times": ["r²SCAN and HSE06 on the channel's crystal in our DFT code (8 atoms): 44 s on 16 vCPUs (Intel Xeon).", "melt, quench and vibrations of the glass with PET-MAD, 6 runs (101 atoms): 2,057 to 2,162 s each on 4 vCPUs (AMD EPYC).", "r²SCAN relaxation of the glass in our DFT code, 6 runs (101 atoms): 250 to 1,208 s each on 16 vCPUs (AMD EPYC, Intel Xeon).", "levels of the glass in our DFT code, once with HSE06 and twice with dielectric-dependent PBE0, 6 runs (101 atoms): 399 to 893 s each on 16 vCPUs (AMD EPYC, Intel Xeon).", "melt and quench of the insulator on the channel with PET-MAD, 10 runs (226 atoms): 784 to 1,295 s each on 16 vCPUs (AMD EPYC, Intel Xeon).", "r²SCAN relaxation of the stack in our DFT code, 10 runs (226 atoms): 299 to 647 s each on 16 vCPUs (AMD EPYC)."]}